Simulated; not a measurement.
{"formula": "Mn2RuIr6", "space_group": "P-1", "property": "relaxed structure and formation energy", "method": {"name": "r²SCAN", "program": "dft", "known_error": "On magnetic metals in our tests, it missed measured formation enthalpies by 0.08 eV per atom and volumes by 2% on average. Its competing phases and elements may have used any of our builds. Put on one zero, their energies agreed within 0.13 meV per atom in nine of ten, but about one magnetic run in fifty ended in another state."}, "notes": ["A learned potential took the relaxation's first steps, and DFT finished it. No distortion of lower symmetry was looked for, except any that an order of spins or orbitals brings, so the crystal may be unstable against one.", "The values with spin–orbit coupling rest on a further run, with no atom moved and the spins started along c. All the others leave it out.", "The hull is built from a list of measured and predicted phases of these elements, in the same method. Most of those were relaxed by a learned potential and then loosely by DFT, which in a few left the potential's cell as it was.", "In our tests the cohesive energies of 22 transition metals missed by 0.4 eV per atom on average, and a compound carries its elements' errors in proportion.", "The states at the Fermi level are averaged over about 0.1 eV.", "A label such as Ir1 counts that element's sites, in the structure's order.", "The formation energy is relative to antiferromagnetic δ-Mn (lower in r²SCAN than its usual form), hcp Ru and fcc Ir.", "Our list of phases has no other structure of this formula, so none was compared.", "r²SCAN can give a metal moments that are too large, or that the real one lacks, and can choose the wrong order."], "values": {"formation_energy_eV_per_atom": -0.148, "energy_above_hull_meV_per_atom": 84, "cohesive_energy_eV_per_atom": 6.31, "band_gap_eV": 0.0, "states_at_fermi_level_per_eV_per_atom": 0.93, "unenhanced_sommerfeld_coefficient_mJ_per_K2_per_mol_of_atoms": 2.18, "density_g_per_cm3": 18.1, "volume_Å3_per_atom": 13.91, "magnetic_order": "antiferromagnetic", "kind_of_order_is_decided_in_this_method": true, "net_moment_μB_per_formula_unit": 0.0, "formation_energy_with_spin_orbit_eV_per_atom": -0.156, "band_gap_with_spin_orbit_eV": 0.0, "states_at_fermi_level_with_spin_orbit_per_eV_per_atom": 0.95, "dimensions_of_bonding": 3, "is_polar": false, "nearest_neighbours_Å": {"Ir–Ir": 2.66, "Mn–Ir": 2.67, "Mn–Ru": 2.67}, "neighbours": {"Mn": "10 Ir at 2.67 to 2.75 Å, 1 Ru at 2.67 Å and 1 Mn at 2.72 Å [anticuboctahedron]", "Ru": "2 Mn at 2.67 Å and 10 Ir (4 at 2.70 and 6 at 2.71 Å) [cuboctahedron]", "Ir1": "7 Ir at 2.66 to 2.74 Å, 4 Mn (1 at 2.68, 2 at 2.69 and 1 at 2.74 Å) and 1 Ru at 2.70 Å [anticuboctahedron]", "Ir2": "4 Mn (2 at 2.67, 1 at 2.70 and 1 at 2.75 Å), 7 Ir at 2.68 to 2.74 Å and 1 Ru at 2.71 Å [anticuboctahedron]", "Ir3": "7 Ir at 2.66 to 2.72 Å, 2 Mn at 2.69 and 2.71 Å and 3 Ru (1 at 2.70 and 2 at 2.71 Å) [cuboctahedron]"}, "lowest_mixture_of_other_formulas": [{"formula": "MnIr7", "space_group": "Fm-3m", "share_of_atoms": 0.444, "formation_energy_eV_per_atom": -0.144, "structure_is_from": "Alexandria"}, {"formula": "MnIr", "space_group": "P4/mmm", "share_of_atoms": 0.333, "formation_energy_eV_per_atom": -0.471, "structure_is_by_analogy": true}, {"formula": "RuIr", "space_group": "Pmma", "share_of_atoms": 0.222, "formation_energy_eV_per_atom": -0.052, "structure_is_from": "our own calculations"}], "energy_above_that_mixture_meV_per_atom": 84}, "structure": {"cell": {"a": 4.686, "b": 4.685, "c": 6.754, "alpha": 83.44, "beta": 76.39, "gamma": 60.29}, "sites": [["Mn", "2i", 0.4395, 0.6748, 0.6666], ["Ru", "1a", 0, 0, 0], ["Ir", "2i", 0.1132, 0.3366, 0.6671], ["Ir", "2i", 0.2242, 1.0013, 0.335], ["Ir", "2i", 0.3347, 0.3336, 0.9965]], "relaxed_in": "r²SCAN", "before_relaxation": {"source": "a calculated one from the Alexandria database", "space_group": "P-1", "cell": {"a": 4.702, "b": 4.703, "c": 6.77, "alpha": 82.94, "beta": 76.26, "gamma": 60.07}, "sites": [["Mn", "2i", 0.4415, 0.6729, 0.6694], ["Ru", "1a", 0, 0, 0], ["Ir", "2i", 0.1156, 0.3358, 0.6633], ["Ir", "2i", 0.2256, 0.996, 0.3362], ["Ir", "2i", 0.3371, 0.335, 0.9949]]}}, "run_times": {"relaxation_and_ground_state": ["The learned potential PET-OMat, first guess at the structure, which DFT may not use (9 atoms): 15 s on 4 vCPUs (AMD EPYC).", "r²SCAN single point (9 atoms, 75 k-points, spin-polarised): 27 s on 4 vCPUs (Intel Xeon).", "r²SCAN single point, 26 runs (spin-polarised): from 8 s (9 atoms, 432 k-points, light settings) to 2.9 min (18 atoms, 480 k-points) on 16 vCPUs, summing to 15 min.", "r²SCAN relaxation, 5 runs (spin-polarised): from 39 s (9 atoms, 320 k-points, 6 steps) to 2.9 min (18 atoms, 480 k-points, 4 steps) on 16 vCPUs (Intel Xeon), summing to 7.0 min.", "r²SCAN single point (9 atoms, 405 k-points, spin-polarised, light settings): 65 s on 16 vCPUs (Intel Xeon).", "r²SCAN single point with band energies, 2 runs (18 atoms, 480 k-points, bands at 233 k-points, spin-polarised): 1.9 to 2.3 min each on 16 vCPUs (Intel Xeon).", "r²SCAN single point with density of states (18 atoms, 72 k-points, 576-point k-mesh for the density of states, spin-polarised): 21 s on 16 vCPUs (AMD EPYC).", "r²SCAN+SOC single point with density of states (18 atoms, 72 k-points, 576-point k-mesh for the density of states): 5.2 min on 16 vCPUs (Intel Xeon).", "Together these used 8.9 vCPU-hours."]}}